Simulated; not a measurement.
{"formula": "TmNiSi2", "space_group": "Cmcm", "property": "relaxed structure and formation energy", "method": {"name": "r²SCAN", "program": "our DFT code", "known_error": "On compounds of trivalent lanthanides with 4f in the core in our tests, it missed measured volumes by 1.5% and five formation enthalpies by 0.1 eV per atom on average. Its competing phases and elements may have used one too. Put on one zero, their energies agreed within 0.13 meV per atom in nine of ten, but about one magnetic run in fifty ended in another state."}, "notes": ["A learned potential took the relaxation's first steps, and DFT finished it. No distortion of lower symmetry was looked for, except any that an order of spins or orbitals brings, so the crystal may be unstable against one.", "The hull is built from a list of measured and predicted phases of these elements, in the same method. Most of those were relaxed by a learned potential and then loosely by DFT, which in a few left the potential's cell as it was.", "The states at the Fermi level are averaged over about 0.1 eV.", "A label such as Si1 counts that element's sites, in the structure's order.", "The formation energy is relative to hcp Tm (taken without spin, though weak 5d moments would lower it by about 25 meV per atom), ferromagnetic fcc Ni and diamond Si.", "Our list of phases has no other structure of this formula, so none was compared.", "Tm is calculated as trivalent, with its 4f electrons held in the core, so their moment and levels are left out. Its PAW file is pslibrary's, regenerated with an added f projector that was set by agreement with VASP.", "Holding 4f in the core leaves false steps in formation energy from one lanthanide to the next. The energy above the hull mostly cancels these steps. A frozen 4f shell overstates the lanthanides' contraction. In our r²SCAN tests against measured cells, insulators' volumes were typically 2% too large with Pr or Nd and 1 to 2% too small with Dy to Tm, against 0.5% too large with Y, La or Lu."], "structure": {"cell": {"a": 3.899, "b": 16.42, "c": 3.907}, "sites": [["Tm", "4c", 0, 0.1059, 0.25], ["Ni", "4c", 0, 0.3242, 0.25], ["Si", "4c", 0, 0.4601, 0.25], ["Si", "4c", 0, 0.7495, 0.25]], "relaxed_in": "r²SCAN", "before_relaxation": {"source": "a calculated one from the Materials Project", "space_group": "Cmcm", "cell": {"a": 3.921, "b": 16.378, "c": 3.897}, "sites": [["Tm", "4c", 0, 0.1057, 0.25], ["Ni", "4c", 0, 0.3237, 0.25], ["Si", "4c", 0, 0.4598, 0.25], ["Si", "4c", 0, 0.75, 0.25]]}}, "values": {"formation_energy_eV_per_atom": -0.865, "energy_above_hull_meV_per_atom": 0, "band_gap_eV": 0.0, "states_at_fermi_level_per_eV_per_atom": 0.32, "unenhanced_sommerfeld_coefficient_mJ_per_K2_per_mol_of_atoms": 0.75, "density_g_per_cm3": 7.54, "volume_Å3_per_atom": 15.63, "magnetic_order_without_4f_moments": "none", "dimensions_of_bonding": 3, "is_polar": false, "nearest_neighbours_Å": {"Ni–Si": 2.23, "Tm–Si": 2.96}, "neighbours": {"Tm": "10 Si at 2.96 to 3.09 Å and 4 Ni at 2.99 Å", "Ni": "5 Si (1 at 2.23 and 4 at 2.30 Å) and 4 Tm at 2.99 Å", "Si1": "1 Ni at 2.23 Å, 2 Si at 2.35 Å and 6 Tm (4 at 2.96 and 2 at 3.09 Å)", "Si2": "4 Ni at 2.30 Å, 4 Si at 2.76 Å and 4 Tm (2 at 3.06 and 2 at 3.07 Å) [distorted cuboctahedron]"}, "shortest_distances_of_other_pairs_Å": {"Ni–Ni": 3.68, "Tm–Tm": 3.9}, "lowest_mixture_of_other_formulas": [{"formula": "Tm2Ni3Si5", "space_group": "Ibam", "share_of_atoms": 0.625, "formation_energy_eV_per_atom": -0.806, "structure_is_from": "the Materials Project"}, {"formula": "Tm2NiSi3", "space_group": "Fmmm", "share_of_atoms": 0.375, "formation_energy_eV_per_atom": -0.891, "structure_is_from": "Alexandria"}], "energy_above_that_mixture_meV_per_atom": -27}, "measured": ["The measured magnetic order of its Tm atoms is antiferromagnetic, by magnetic measurements, on a polycrystal, at low temperature (Zhang et al., AIP Advances, 2018). The calculation holds the 4f electrons of Tm in the core, and so leaves out their moments.", "The measured Néel temperature of its Tm atoms is 3.5 K, by magnetic measurements, on a polycrystal (Zhang et al., AIP Advances, 2018). The calculation holds the 4f electrons of Tm in the core, and so leaves out their moments.", "A real order can be non-collinear, or repeat over a longer distance than any of the few arrangements that are calculated."], "notes_on_the_results": {"notes": ["The relaxed crystal is itself among the listed phases, one from the Materials Project, and the Materials Project or the COD lists a sample in its space group.", "No lower state came from starting with parallel or opposed spins."]}, "run_times": {"relaxation_and_ground_state": ["The learned potential PET-OMat, first guess at the structure, which DFT may not use (8 atoms): 9 s on 4 vCPUs (Intel Xeon).", "Our DFT code, r²SCAN single point, 10 runs (8 atoms): from 7 s (270 k-points, light settings) to 20 s (270 k-points, spin-polarised, light settings) on 4 vCPUs (AMD EPYC), summing to 1.9 min.", "Our DFT code, r²SCAN single point, 4 runs (16 atoms, spin-polarised, light settings): from 8 s (160 k-points) to 18 s (192 k-points) on 16 vCPUs (AMD EPYC), summing to 55 s.", "Our DFT code, r²SCAN relaxation, 2 runs (8 atoms): 8 s (320 k-points, 5 steps) and 15 s (720 k-points, 4 steps) on 16 vCPUs (AMD EPYC).", "Our DFT code, r²SCAN single point with band energies (8 atoms, 360 k-points, bands at 292 k-points): 8 s on 16 vCPUs (AMD EPYC).", "Together these used 31 vCPU-minutes."]}}